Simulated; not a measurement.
{"formula": "GaCr2Ti2S8", "space_group": "Imm2", "property": "magnetic moments under pressure", "method": {"name": "r²SCAN, from cells of slightly less and more volume with the shape and atoms relaxed, at 0 K", "program": "dft", "known_error": "In our tests of r²SCAN on three strongly magnetic metals, the net moment's fall with pressure was within 12% of the measured one in two of them, but three times too small in YFe₂, and in 29 crystals whose d ln m/d ln V was 1 or more, another meta-GGA found no magnetic order in half, and typically differed by a factor of two in the rest."}, "notes": ["The remaining notes are on the crystal's structure and ground state.", "Without a U, r²SCAN can turn an insulating sulfide or selenide with moments into a metal, as r²SCAN did GaV₄S₈ in our tests, though most such metals had no gap in HSE06 either.", "r²SCAN can give a metal moments that are too large, or that the real one lacks, and can choose the wrong order."], "structure": {"cell": {"a": 7.027, "b": 7.087, "c": 9.857}, "sites": [["Ga", "2a", 0, 0, 0], ["Cr", "4d", 0, 0.2419, 0.3739], ["Ti", "4c", 0.2168, 0, 0.5983], ["S", "4c", 0.2352, 0, 0.364], ["S", "4c", 0.2668, 0, 0.8617], ["S", "4d", 0, 0.2509, 0.6158], ["S", "4d", 0, 0.2703, 0.1265]], "relaxed_in": "r²SCAN", "starting_structure": "a guess, made by putting other elements into another crystal's structure, and relaxing or resizing it with learned potentials"}, "values": {"log_moment_slope_with_log_volume": 0.38, "hydrostatic_bulk_modulus_GPa": 69.4}, "ground_state": {"method": "r²SCAN", "program": "dft", "energy_above_hull_meV_per_atom": 0, "magnetic_order": "ferromagnetic"}, "notes_on_the_results": {"notes": ["With 2% less and more volume (steps of 0.02 in ln V), and the shape and atoms relaxed, in the same magnetic order, the pressure changes by +1.45 and −1.33 GPa, which is a bulk modulus of 69.4 GPa. Each 1% of volume changes a by 0.33%, b by 0.31% and c by 0.36%.", "The integral of the spin density's size, which is 0.63 μB per atom, changes by −0.74% when squeezed and by +0.79% when stretched, so d ln m/d ln V is 0.38. The net moment changes by −0.020 and +0.023 μB per formula unit."]}, "run_times": {"this_property": ["r²SCAN relaxation in a fixed cell, 6 runs (13 atoms, 7×7×7 k-mesh, spin-polarised): from 37 s to 57 s (both of those: 3 steps) on 16 vCPUs (AMD EPYC), summing to 5.1 min."]}}